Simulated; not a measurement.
{"formula": "DyIr3B2", "space_group": "P6/mmm", "property": "Seebeck coefficient against doping and temperature", "of": {"carriers": "electrons"}, "method": {"name": "Boltzmann equation at a constant relaxation time, on HSE06's bands without spin–orbit coupling, as our own script fitted them to its levels and r²SCAN's", "program": "Our DFT code and BoltzTraP2 26.3.1", "known_error": "In our tests on five undoped semimetals at 300 K, it had the wrong sign in two, and missed the measured coefficients by 8 to 79 μV/K, while it gave another, Fe₂VAl, a false gap of about 1 eV. In later tests with our DFT code on ScAs and WSi₂, whose bands overlap by over 1 eV, it had the right signs, and missed their small coefficients by up to 7 μV/K. Our only test on a doped crystal whose bands overlap by over 0.1 eV in r²SCAN was Cu₃SbSe₄, which is really a semiconductor, and there it missed measured coefficients by up to 370 μV/K. Those tests were with spin–orbit coupling."}, "notes": ["Each mass is that of one parabolic band with as many electrons and the same conductivity or Seebeck coefficient. Those are of the electrons alone, and count the undoped crystal's own among them.", "The values without an axis are for grains of all orientations side by side.", "While one sign of carrier conducts, the coefficient depends on how the relaxation time changes with energy, and not on its length. The second set of values has scattering in proportion to the density of states, which in doped crystals missed measurements by more, nearly always falling short, and sometimes had the wrong sign. Among undoped semimetals it had the measured sign in CoSi, NbP, NbAs, TaAs and ScAs, but on r²SCAN's bands not in Fe₂VAl.", "Doping only moves the Fermi level in the static crystal's bands, which is crude at 10²¹ per cm³. Phonon drag and polarons are left out, and whether the crystal can be so doped or so heated isn't calculated.", "The remaining notes are on the crystal's structure and ground state.", "Dy is calculated as trivalent, with its 4f electrons held in the core, so their moment and levels are left out. Its PAW file is pslibrary's, regenerated with an added f projector that was set by agreement with VASP.", "The ground state's values with spin–orbit coupling are our DFT code's without it, plus the changes that VASP finds in r²SCAN, since our DFT code can't add it with our PAW files that hold 4f electrons in the core."], "caution": "Some of these results are doubtful; see the notes after them.", "structure": {"cell": {"a": 5.44, "c": 3.119}, "sites": [["Dy", "1a", 0, 0, 0], ["Ir", "3g", 0.5, 0, 0.5], ["B", "2c", "1/3", "2/3", 0]], "relaxed_in": "r²SCAN", "starting_structure": "a calculated one from the Materials Project"}, "values": {"net_doping_per_cm3": [1e+18, 1e+19, 1e+20, 1e+21], "seebeck_coefficient_microvolt_per_K": {"300 K": [-6, -6, -6, -7], "600 K": [-12, -12, -12, -12], "900 K": [-17, -17, -17, -17]}, "seebeck_coefficient_with_scattering_by_density_of_states_microvolt_per_K": {"300 K": [-10, -10, -9, -10], "600 K": [-18, -18, -18, -16], "900 K": [-22, -22, -22, -18]}, "seebeck_coefficient_by_axis_microvolt_per_K": {"a": {"300 K": [-5, -5, -5, -2], "600 K": [-10, -10, -9, -4], "900 K": [-14, -14, -13, -7]}, "c": {"300 K": [-7, -8, -8, -12], "600 K": [-14, -14, -15, -19], "900 K": [-19, -19, -20, -24]}}, "conductivity_over_relaxation_time_1e18_per_ohm_m_s": {"300 K": [390, 390, 390, 410], "600 K": [390, 390, 390, 410], "900 K": [390, 390, 400, 420]}, "conductivity_over_relaxation_time_by_axis_1e18_per_ohm_m_s": {"a": {"300 K": [280, 280, 280, 290], "600 K": [280, 280, 280, 290], "900 K": [270, 270, 270, 280]}, "c": {"300 K": [600, 600, 600, 660], "600 K": [620, 620, 630, 670], "900 K": [640, 640, 650, 690]}}, "undoped_seebeck_coefficient_microvolt_per_K": {"300 K": -6, "600 K": -12, "900 K": -17}, "undoped_seebeck_coefficient_with_scattering_by_density_of_states_microvolt_per_K": {"300 K": -10, "600 K": -18, "900 K": -22}, "undoped_seebeck_coefficient_by_axis_microvolt_per_K": {"a": {"300 K": -5, "600 K": -10, "900 K": -14}, "c": {"300 K": -7, "600 K": -14, "900 K": -19}}, "undoped_conductivity_over_relaxation_time_1e18_per_ohm_m_s": {"300 K": 390, "600 K": 390, "900 K": 390}, "undoped_conductivity_over_relaxation_time_by_axis_1e18_per_ohm_m_s": {"a": {"300 K": 280, "600 K": 280, "900 K": 270}, "c": {"300 K": 600, "600 K": 620, "900 K": 640}}, "undoped_carriers_of_each_sign_per_cm3": {"300 K": 2.1e+21, "600 K": 2.2e+21, "900 K": 2.3e+21}, "fermi_level_above_the_conduction_band_bottom_eV": {"300 K": [0.85, 0.85, 0.85, 0.91], "600 K": [0.85, 0.85, 0.86, 0.92], "900 K": [0.85, 0.85, 0.86, 0.92]}, "conductivity_mass_in_electron_masses": {"300 K": [0.32, 0.32, 0.32, 0.32], "600 K": [0.32, 0.32, 0.32, 0.33], "900 K": [0.33, 0.33, 0.33, 0.34]}, "seebeck_mass_in_electron_masses": {"300 K": [1.4, 1.4, 1.4, 1.4], "600 K": [1.3, 1.3, 1.3, 1.3], "900 K": [1.3, 1.3, 1.3, 1.3]}, "highest_power_factor_over_relaxation_time_1e10_W_per_m_K2_s": {"300 K": 2.0, "600 K": 6.0, "900 K": 11}, "doping_at_that_power_factor_per_cm3": {"300 K": 9e+20, "600 K": 8e+20, "900 K": 7e+20}, "seebeck_coefficient_at_that_power_factor_microvolt_per_K": {"300 K": -7, "600 K": -12, "900 K": -17}, "overlap_of_these_bands_eV": 1.58}, "ground_state": {"method": "r²SCAN", "program": "our DFT code", "energy_above_hull_meV_per_atom": 5, "magnetic_order_without_4f_moments": "none"}, "repeats": [{"of": "Boltzmann transport at a constant relaxation time", "report": ["The f projector that our DFT code uses for Dy was set by agreement with VASP, so the two codes aren't wholly independent here. The interpolation, the sums and what is assumed of the scattering are the same for both codes.", "The bands then have an overlap of 1.58 eV.", "At the same dopings, the Seebeck coefficients in μV/K are −6, −6, −6 and −7 at 300 K; −12, −12, −12 and −12 at 600 K; −17, −17, −17 and −17 at 900 K.", "Undoped, the coefficient is −6 at 300 K; −12 at 600 K; −17 at 900 K.", "The doped conductivities over the relaxation time, in 10¹⁸/(Ω m s), are 390, 390, 390 and 410 at 300 K; 390, 390, 390 and 410 at 600 K; 390, 390, 390 and 410 at 900 K."], "run_times": {"this_calculation": ["Our DFT code, HSE06 single point with band energies, 17 runs (6 atoms, 45 k-points, bands at 6 k-points): 14 to 76 s each on 16 vCPUs (AMD EPYC), summing to 7.9 min.", "BoltzTraP2, band interpolation and Boltzmann transport (6 atoms, 11 bands, 787 irreducible k-points): 60 s on 4 vCPUs (AMD EPYC).", "BoltzTraP2, band interpolation and search for valleys (6 atoms, 11 bands, 787 irreducible k-points): 45 s on 4 vCPUs (AMD EPYC)."]}}], "notes_on_the_results": {"notes": ["The bands are r²SCAN's, corrected by a fit to HSE06's own levels at 104 k-points. Near the edges the fit misses a point that is left out of it by about 29 meV, on average.", "The bands have an overlap of 1.58 eV, against an overlap of 1.52 eV in r²SCAN. A narrow gap or an overlap can change much with the method, and these results with it. The 4f electrons of Dy are held in the core. That leaves out their moments, which would scatter the carriers, and their levels, which may lie in the gap and trap them.", "Within 0.3 eV of their bottom, the conduction bands have minima at A (one valley). Valleys with a barrier of under 15 meV between them count as one.", "These bands leave out spin–orbit coupling, which our DFT code can't give with the PAW files that we made to hold 4f in the core. It would change the coefficient wherever it splits or moves a band's edge. In VASP's r²SCAN, the bands have an overlap of 1.43 eV with it, and an overlap of 1.34 eV without.", "BoltzTraP2 interpolated the bands from 787 k-points that symmetry leaves distinct, and misses further points in and around the overlap by about 9 meV.", "If the real crystal has a gap, even HSE06 may leave it too narrow or closed, since the structure was relaxed without one, which can move the bonds that set it.", "The undoped crystal's own electrons and holes change the coefficient by 10 μV/K or more up to 10²¹ per cm³ at 300 K, up to 10²¹ at 600 K and up to 10²¹ at 900 K, and the second set's often at heavier doping and lower temperature too. Those values hang on the overlap, and on giving electrons and holes the same relaxation time.", "The undoped values hang on the overlap, and the coefficient above all on the assumption that electrons and holes have the same relaxation time.", "The highest power factor is sought among the dopings of 10¹⁷ to 10²¹ per cm³ that give the coefficient the carriers' own sign, and leave the Fermi level within 0.5 eV of the overlap. At 300, 600 and 900 K its coefficient is under 100 μV/K in size, so the carriers' own conduction of heat would leave a poor thermoelectric."]}, "run_times": {"this_property": ["Our DFT code, r²SCAN single point with band energies, 8 runs (6 atoms, 832 k-points): from 7 s (bands at 12 k-points) to 14 s (bands at 248 k-points) on 4 vCPUs (AMD EPYC), summing to 81 s.", "Our DFT code, HSE06 single point with band energies, 4 runs (6 atoms, 112 k-points, light settings): from 84 s (bands at 20 k-points) to 2.5 min (bands at 28 k-points) on 16 vCPUs (AMD EPYC), summing to 7.6 min.", "BoltzTraP2, band interpolation and Boltzmann transport (6 atoms, 11 bands, 787 irreducible k-points): 60 s on 4 vCPUs (AMD EPYC).", "BoltzTraP2, band interpolation and search for valleys (6 atoms, 11 bands, 787 irreducible k-points): 46 s on 4 vCPUs (AMD EPYC)."]}}